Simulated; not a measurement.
{"formula": "BaYFe2O5", "space_group": "Pmma", "property": "phonon spectrum", "method": {"name": "harmonic phonons by finite displacements in r²SCAN+U", "program": "Our DFT code for the forces and phonopy 4.13 for the interpolation, with our own scripts for the force constants and sums", "known_error": "In our tests of r²SCAN, 11 of 136 crystals with a measured structure had an imaginary mode, and in 7 crystals whose lowest mode was at 20i to 73i cm⁻¹, VASP's lay within 9 cm⁻¹ of it."}, "notes": ["The force constants are from frozen waves at 8 distinct wavevectors, on a superlattice that is at least 7 Å across.", "The LO–TO splitting is from Born charges and ε∞ found by perturbation theory in our DFT code with PBEsol+U, on the crystal as relaxed in PBEsol+U, with a U of 3.5 eV on Fe, so the longitudinal modes and the highest frequency are less sure than the rest.", "The optical frequencies at Γ are without the shift of the longitudinal modes.", "The zone's boundary is listed only where a wave doubles the cell.", "The dispersion's lines are in the reciprocal axes of the conventional cell, and run from Γ up to the wave that doubles the primitive cell. A point with * is interpolated, which is least sure for the lowest branches, and can make a real mode imaginary. At ζ = 0 the longitudinal modes have their shift for that direction. On a superlattice under 10 Å across, a low mode with * can be off by half or more, as one was in our test of HfVGe.", "A negative frequency is an imaginary one.", "Wavevectors q are in the reciprocal axes of the conventional cell.", "The remaining notes are on the crystal's structure and ground state.", "In our tests on oxides, the gap in r²SCAN with a U missed measured ones by 0.5 eV on average, and was about as often too wide as too narrow.", "r²SCAN+U can choose the wrong magnetic order, or give one to a crystal that really has none."], "caution": "Some of these results are doubtful; see the notes after them.", "structure": {"cell": {"a": 8.069, "b": 3.844, "c": 7.568}, "sites": [["Ba", "2a", 0, 0, 0], ["Y", "2c", 0, 0, 0.5], ["Fe", "2f", 0.25, 0.5, 0.255], ["Fe", "2f", 0.25, 0.5, 0.731], ["O", "2e", 0.25, 0, 0.3143], ["O", "2e", 0.25, 0, 0.6775], ["O", "2f", 0.25, 0.5, 0.0051], ["O", "4j", 0.0127, 0.5, 0.3126]], "relaxed_in": "r²SCAN+U (U = 2.5 eV on Fe)", "starting_structure": "a measured one from the Crystallography Open Database"}, "values": {"has_imaginary_modes": true, "most_imaginary_frequency_cm-1": -48, "most_imaginary_at": "q = (0, 1/2, 0)", "highest_frequency_cm-1": 682, "optical_frequencies_at_gamma_cm-1": [57, 68, 78, 86, 95, 108, 111, 127, 133, 135, 138, 140, 164, 172, 174, 179, 182, 188, 214, 220, 223, 235, 246, 250, 256, 273, 279, 281, 290, 295, 315, 322, 322, 325, 333, 360, 376, 382, 401, 447, 455, 522, 532, 534, 553, 563, 575, 577, 583, 636, 638], "highest_longitudinal_frequency_at_gamma_cm-1": 665, "frequencies_at_zone_boundary_cm-1": {"q = (0, 1/2, 0)": [-48, 63, 63, 86, 101, 104, 112, 120, 126, 137, 137, 147, 156, 177, 182, 183, 187, 195, 195, 204, 209, 212, 219, 238, 241, 249, 256, 280, 290, 297, 305, 309, 318, 328, 333, 333, 334, 336, 370, 390, 394, 398, 410, 433, 483, 501, 505, 512, 550, 575, 634, 647, 671, 672], "q = (0, 1/2, 1/2)": [-32, 71, 72, 76, 80, 89, 93, 125, 126, 130, 135, 148, 150, 152, 168, 174, 174, 180, 183, 186, 206, 216, 247, 254, 260, 270, 282, 296, 298, 300, 301, 305, 318, 321, 327, 328, 331, 334, 376, 378, 393, 398, 422, 441, 471, 502, 504, 506, 558, 578, 608, 654, 669, 682], "q = (0, 0, 1/2)": [51, 52, 54, 65, 71, 78, 97, 101, 122, 129, 133, 135, 137, 139, 157, 163, 171, 175, 176, 180, 185, 196, 197, 204, 222, 249, 250, 267, 280, 289, 298, 302, 314, 316, 323, 326, 329, 357, 359, 369, 418, 444, 446, 455, 523, 532, 533, 554, 563, 565, 577, 582, 648, 672], "q = (1/2, 0, 0)": [52, 52, 68, 68, 86, 86, 98, 98, 106, 106, 126, 126, 143, 143, 159, 159, 175, 175, 176, 176, 213, 213, 220, 220, 239, 239, 264, 264, 268, 268, 288, 288, 304, 304, 346, 346, 346, 346, 356, 356, 427, 427, 447, 447, 526, 526, 560, 560, 579, 579, 603, 603, 638, 638], "q = (1/2, 1/2, 0)": [63, 63, 96, 96, 116, 116, 129, 129, 136, 136, 143, 143, 160, 160, 174, 174, 209, 209, 209, 209, 222, 222, 224, 224, 240, 240, 248, 248, 267, 267, 304, 304, 316, 316, 342, 342, 344, 344, 389, 389, 414, 414, 415, 415, 454, 454, 502, 502, 571, 571, 658, 658, 666, 666], "q = (1/2, 0, 1/2)": [67, 67, 69, 69, 78, 78, 108, 108, 118, 118, 133, 133, 150, 150, 162, 162, 180, 180, 182, 182, 190, 190, 198, 198, 233, 233, 265, 265, 271, 271, 302, 302, 306, 306, 342, 342, 344, 344, 369, 369, 424, 424, 443, 443, 524, 524, 561, 561, 570, 570, 578, 578, 661, 661], "q = (1/2, 1/2, 1/2)": [68, 68, 77, 77, 108, 108, 122, 122, 132, 132, 135, 135, 167, 167, 176, 176, 178, 178, 188, 188, 220, 220, 230, 230, 248, 248, 275, 275, 302, 302, 304, 304, 307, 307, 335, 335, 342, 342, 377, 377, 416, 416, 427, 427, 454, 454, 494, 494, 575, 575, 643, 643, 678, 678]}, "dispersion_cm-1": {"(ζ, 0, 0)": {"ζ = 0": [0, 0, 0, 61, 68, 78, 86, 95, 111, 111, 127, 133, 135, 138, 140, 172, 174, 179, 182, 188, 196, 220, 223, 231, 235, 246, 250, 257, 273, 279, 281, 295, 315, 322, 322, 325, 333, 360, 366, 382, 401, 413, 447, 455, 531, 534, 553, 563, 575, 577, 583, 597, 636, 638], "ζ = 1/4*": [27, 43, 62, 67, 72, 76, 90, 92, 106, 108, 125, 134, 142, 145, 149, 167, 170, 175, 177, 190, 202, 216, 223, 224, 237, 246, 252, 258, 276, 276, 283, 297, 297, 313, 334, 336, 339, 356, 364, 366, 415, 421, 445, 453, 528, 529, 555, 563, 577, 582, 589, 601, 637, 638], "ζ = 1/2": [52, 52, 68, 68, 86, 86, 98, 98, 106, 106, 126, 126, 143, 143, 159, 159, 175, 175, 176, 176, 213, 213, 220, 220, 239, 239, 264, 264, 268, 268, 288, 288, 304, 304, 346, 346, 346, 346, 356, 356, 427, 427, 447, 447, 526, 526, 560, 560, 579, 579, 603, 603, 638, 638]}, "(0, ζ, 0)": {"ζ = 0": [0, 0, 0, 57, 68, 78, 90, 95, 108, 111, 127, 133, 135, 138, 140, 164, 174, 175, 182, 188, 196, 214, 220, 223, 235, 247, 250, 256, 273, 279, 281, 290, 315, 322, 322, 325, 333, 360, 376, 382, 401, 425, 447, 455, 522, 531, 534, 554, 563, 575, 577, 636, 638, 660], "ζ = 1/4*": [54, 63, 76, 90, 94, 102, 103, 110, 124, 129, 136, 143, 149, 161, 163, 164, 180, 184, 207, 223, 224, 228, 230, 233, 237, 244, 244, 245, 269, 281, 286, 294, 298, 305, 311, 333, 337, 362, 369, 373, 419, 422, 453, 458, 459, 486, 515, 520, 559, 575, 641, 648, 656, 658], "ζ = 1/2": [-48, 63, 63, 86, 101, 104, 112, 120, 126, 137, 137, 147, 156, 177, 182, 183, 187, 195, 195, 204, 209, 212, 219, 238, 241, 249, 256, 280, 290, 297, 305, 309, 318, 328, 333, 333, 334, 336, 370, 390, 394, 398, 410, 433, 483, 501, 505, 512, 550, 575, 634, 647, 671, 672]}, "(0, 0, ζ)": {"ζ = 0": [0, 0, 0, 57, 68, 78, 86, 108, 108, 127, 133, 135, 137, 138, 142, 164, 172, 174, 179, 183, 188, 214, 220, 224, 235, 246, 256, 259, 273, 279, 281, 290, 295, 322, 322, 325, 333, 360, 375, 376, 401, 437, 447, 455, 522, 531, 534, 553, 563, 577, 579, 583, 636, 665], "ζ = 1/4*": [29, 30, 60, 63, 68, 78, 79, 103, 108, 133, 136, 137, 138, 141, 148, 166, 167, 177, 178, 182, 183, 198, 204, 222, 230, 248, 251, 262, 280, 290, 292, 294, 297, 321, 324, 324, 331, 359, 367, 372, 410, 442, 450, 451, 523, 532, 533, 554, 563, 571, 577, 582, 643, 668], "ζ = 1/2": [51, 52, 54, 65, 71, 78, 97, 101, 122, 129, 133, 135, 137, 139, 157, 163, 171, 175, 176, 180, 185, 196, 197, 204, 222, 249, 250, 267, 280, 289, 298, 302, 314, 316, 323, 326, 329, 357, 359, 369, 418, 444, 446, 455, 523, 532, 533, 554, 563, 565, 577, 582, 648, 672]}}, "density_of_states": {"bin_width_cm-1": 40, "percent_of_modes": [0, 6, 9, 9, 11, 9, 9, 10, 7, 4, 5, 4, 4, 2, 4, 2, 5, 0], "percent_imaginary": "<0.1"}, "mean_frequency_cm-1": null, "zero_point_energy_meV_per_atom": null, "vibrational_entropy_J_per_K_mol_atoms": null, "isochoric_heat_capacity_J_per_K_mol_atoms": null}, "ground_state": {"method": "r²SCAN+U", "program": "our DFT code", "energy_above_hull_meV_per_atom": 19, "magnetic_order": "antiferromagnetic"}, "notes_on_the_results": {"notes": ["There are imaginary modes at 2 of the 8 wavevectors that were calculated. The lowest calculated mode is 48i cm⁻¹ at q = (0, 1/2, 0). It has 96% of its kinetic energy on O. O moves furthest. So the crystal would distort at 0 K, unless zero-point motion prevents it. Heat can make such a structure stable, which harmonic phonons can't show.", "The sums over the modes don't count as values, since they need every mode to be real. With every imaginary mode taken as a real one of the same size, the sums over the zone give a mean frequency of 293 cm⁻¹, a zero-point energy of 54.4 meV per atom, and at 298 K an entropy of 23.5 and a heat capacity of 20.6 J/(K·mol of atoms).", "The forces are those of its calculated antiferromagnetic order at 0 K.", "The remaining notes are on the crystal's structure and ground state.", "The lowest calculated mixture of competing phases rests on the fitted energy of Fe, with which that metal's compounds are usually off by 0.1 eV for each of its atoms, and seldom by over 0.3. Alloys and other metal-rich compounds of Fe are left out in r²SCAN+U, and one of them might lower the mixture."]}, "run_times": {"this_property": ["Our DFT code, r²SCAN+U single point, 83 runs (spin-polarised): from 33 s (36 atoms, 48 k-points) to 3.6 min (72 atoms, 24 k-points) on 16 vCPUs (AMD EPYC), summing to 3.0 h.", "Our DFT code, PBEsol+U single point, 2 runs (36 atoms, 3×3×3 k-mesh, spin-polarised): 31 to 33 s each on 4 vCPUs (AMD EPYC).", "Our DFT code, PBEsol+U search for the lowest filling of the orbitals (36 atoms, 8 k-points, spin-polarised, light settings): 2.1 min on 4 vCPUs (AMD EPYC).", "Our DFT code, PBEsol+U relaxation, 2 runs (36 atoms, spin-polarised): 39 s (96 k-points, 2 steps) and 56 s (3×3×3 k-mesh, 12 steps) on 16 vCPUs (AMD EPYC).", "Our DFT code, PBEsol+U single point with band energies, 3 runs (36 atoms, 96 k-points, spin-polarised): from 40 s (bands at 11 k-points) to 54 s (bands at 53 k-points) on 16 vCPUs (AMD EPYC), summing to 2.3 min.", "Our DFT code, PBEsol+U DFPT permittivity and Born charges with their ground state (36 atoms, 54 k-points, further k-points of its own for the field's response, spin-polarised): 3.4 min on 16 vCPUs (AMD EPYC).", "phonopy, phonon spectrum and thermal properties from given force constants (18 atoms): 4 s on 4 vCPUs (AMD EPYC).", "phonopy, phonon density of states from given force constants (18 atoms): 2 s on 4 vCPUs (AMD EPYC).", "phonopy, phonon dispersion from given force constants (18 atoms): 2 s on 4 vCPUs (AMD EPYC).", "Together these used 51 vCPU-hours."]}}